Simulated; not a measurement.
{"formula": "CaHg4F12", "space_group": "I4/mmm", "property": "Bader charges", "method": {"name": "r²SCAN, with Bader's analysis of the density", "program": "our DFT code", "known_error": "In our tests on over 100 crystals, our DFT code's and VASP's mean charges of an element differed by 0.01 e in the median, and by about 0.3 e at most, in perchlorates, where our DFT code's match a calculation with all the electrons."}, "notes": ["Sites are numbered by element in the order of the structure's list, and are given only where an element's atoms differ by 0.05 e or more.", "A Bader charge is not an oxidation state: in a salt it's usually smaller, and in an alloy it also counts how the atoms share the space.", "Our own script averages the atoms' charges, and gives any maximum of the density on a bond between two like atoms of a non-metal or metalloid to those atoms.", "Electrons between the atoms, as in an electride, count as an atom's unless the density has a maximum there.", "The values leave out spin–orbit coupling."], "caution": "The crystal's structure or ground state is in some doubt; see the notes after the results.", "structure": {"cell": {"a": 8.616, "c": 8.239}, "sites": [["Ca", "2a", 0, 0, 0], ["Hg", "8f", 0.25, 0.25, 0.25], ["F", "8h", 0.2964, 0.2964, 0], ["F", "16n", 0, 0.2222, 0.1734]], "relaxed_in": "r²SCAN", "starting_structure": "a calculated one from the Alexandria database"}, "values": {"mean_charges_e": {"Ca": 1.71, "Hg": 1.52, "F": -0.65}, "charges_of_unlike_sites_e": {"F1": -0.59, "F2": -0.68}, "mean_basin_volumes_Å3": {"Ca": 11.6, "Hg": 17.5, "F": 15.5}}, "ground_state": {"method": "r²SCAN", "program": "our DFT code", "energy_above_hull_meV_per_atom": 63, "magnetic_order": "none"}, "notes_on_the_results": {"notes": ["The basins leave out 13% of the cell, where the density is under 0.001 electrons per bohr³.", "The remaining notes are on the crystal's structure and ground state.", "The ground state's Fermi level lies about 0.6 eV below a gap of about 1.8 eV, with 2 holes between them for every 17 atoms.", "By the formula's charges, there are holes on its Hg or its anions, which r²SCAN may spread too far. So the real crystal may have moments or a gap, as most other salts with such holes do in our calculations."]}, "run_times": {"this_property": ["Our DFT code, r²SCAN single point with Bader charges (17 atoms, 7×7×7 k-mesh): 11 s on 16 vCPUs (Intel Xeon)."]}}